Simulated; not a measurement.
{"formula": "MnFe4Si3", "space_group": "Amm2", "property": "magnetocrystalline anisotropy and orbital moments", "method": {"name": "r²SCAN with spin–orbit coupling, in the projected form, by second variation, summed by tetrahedra, without the spins' canting", "program": "dft", "known_error": "On 20 ferromagnetic metals in our tests, given their measured structures and orders, it had the measured easy direction for 16 and the anisotropy constant within a factor of two for 10, but another order can reverse its sign. r²SCAN has no unique form for spins that can tilt. On 60 random magnets with small cells, in the DFT code but with smearing, older PAW data and coarser k-meshes, the spin–orbit part in its multicollinear form, which we trust less, differed from the projected form's by a median of 21%, and had the other sign for 6."}, "notes": ["The anisotropy is for 0 K, and includes the dipolar energy. We haven't tested the orbital moments against measurements.", "An element's sites are numbered as they come in the structure.", "The remaining notes are on the crystal's structure and ground state.", "r²SCAN puts the magnetic metals Cr, Fe and Co too low in energy beside many of their compounds, so one that has been made can seem unstable, most of all where that element is among its competing phases.", "r²SCAN can give a metal moments that are too large, or that the real one lacks, and can choose the wrong order."], "caution": "Some of these results are doubtful; see the notes after them.", "structure": {"cell": {"a": 4.657, "b": 11.616, "c": 6.865}, "sites": [["Mn", "4d", 0, 0.1154, 0], ["Fe", "2a", 0, 0, 0.3623], ["Fe", "2b", 0.5, 0, 0.8619], ["Fe", "4e", 0.5, 0.1156, 0.2344], ["Fe", "8f", 0.2491, 0.17, 0.6163], ["Si", "2a", 0, 0, 0.7073], ["Si", "2b", 0.5, 0, 0.5132], ["Si", "4d", 0, 0.198, 0.3204], ["Si", "4e", 0.5, 0.1977, 0.9156]], "relaxed_in": "r²SCAN", "starting_structure": "a calculated one from the Materials Project"}, "values": {"anisotropy_constant_MJ_per_m3": 0.046, "anisotropy_energy_meV_per_magnetic_atom": 0.0053, "easy_axis": "c", "hard_axis": "a", "direction_is_clear_of_the_k_point_error": false, "spin_magnetisation_T": 1.31, "orbital_moments_μB": {"spins along c": {"Mn": 0.022, "Fe1": 0.058, "Fe2": 0.056, "Fe3": 0.068, "Fe4": 0.042}, "spins along b": {"Mn": 0.024, "Fe1": 0.067, "Fe2": 0.063, "Fe3": 0.061, "Fe4": 0.042}}}, "measured": ["Measured on MnFe4Si3 (alloy, P63/mcm): saturation moment per atom 0.9523 μB (20 K, vibrating-sample magnetometry)."], "ground_state": {"method": "r²SCAN", "program": "dft", "energy_above_hull_meV_per_atom": 15, "magnetic_order": "ferromagnetic", "kind_of_order_is_decided_in_this_method": false}, "notes_on_the_results": {"notes": ["Spin–orbit coupling is added to the collinear state by second variation. In r²SCAN the spin moments within atomic spheres are Mn 3.18, Fe1 2.20, Fe2 2.15, Fe3 2.41, Fe4 1.70, Si1 −0.12, Si2 −0.12, Si3 −0.11, Si4 −0.12 μB. The magnetic atoms are taken to be those of Mn, Fe1, Fe2, Fe3 and Fe4.", "The easiest direction comes out as c. Spins along b cost 0.0053 meV per magnetic atom more, and along a, the hardest, 0.1249. The barrier between the first two is K = 0.046 MJ/m³, to within about 0.026 from the k-points and how they are summed. K is too near its error, so which direction is easier isn't settled.", "In meV per magnetic atom, the energy along b less that along c is made of +0.0090 from spin–orbit coupling in second variation with smearing, +0.0006 from removing the smearing and −0.0043 from the dipolar fields between the atoms (without a sample's shape). Half the change in each element's spin–orbit energy is Mn −0.0113, Fe +0.0201, Si +0.0005. That splits what two elements cause together equally between them, and would add up to the first part if second order were exact.", "Orbital moments are means over a site's atoms, projected on orthogonalised (Löwdin) atomic orbitals, in second variation, and positive where parallel to the atom's spin.", "The anisotropy field 2|K|/M would be 0.088 T and the hardness 0.18, but no field, magnetic hardness or energy product is given as a value, since K's sign isn't settled.", "The dipolar part is summed over the spin density of the run without spin–orbit coupling. It leaves out each atom's field on itself, taking an atom to be all the points that lie nearest to it. With touching spheres as the atoms, it would be −0.0045 meV per magnetic atom, in place of −0.0043.", "In its projected form, r²SCAN sees the spin density only along the direction that is being tested, so a tilt of the spins away from that direction has no exchange field. Symmetry lets the spins cant when they lie along some of these directions. The projected form leaves out the energy of that canting, which can exceed the whole anisotropy, and reverse its sign.", "The finest k-mesh has 2,304 points. The directions' energies are summed on it by tetrahedra, which have no smearing but converge more slowly with the k-mesh. The density, the spin and orbital moments and the elements' shares have a Gaussian smearing of 0.1 eV. The PAW data and the cutoff, of 561 eV, are the defaults of the DFT code.", "The remaining notes are on the crystal's structure and ground state.", "The magnetic order is undecided, since the lowest states are too close to rank with confidence."]}, "run_times": {"this_property": ["r²SCAN single point (16 atoms, 288 k-points, spin-polarised): 73 s on 8 vCPUs (Intel Xeon).", "NumPy and SciPy, dipolar sum over the spin density: 7 s on 8 vCPUs (Intel Xeon).", "r²SCAN single point with force-theorem magnetic anisotropy, continued from the converged state (16 atoms, 288 k-points, 2,304-point k-mesh for the non-self-consistent bands, spin-polarised): 16 min on 8 vCPUs (Intel Xeon).", "Together these used 2.2 vCPU-hours."]}}